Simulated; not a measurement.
{"material": "amorphous SiO₂/largely crystalline HfO₂ with an oxide layer of 75% W and 25% Sr", "family": "dipole layers between amorphous silica and largely crystalline hafnia", "design": {"dopant": "W", "codopant": "Sr", "share": 25}, "added_cations_1e14_per_cm2": {"Sr": 1.81, "W": 5.44}, "method": "Learned potentials made this structure. NEP89 quenched the two films, and PET-MAD relaxed them, and then, with every mass set to 25 u, melted the middle of the stack at 5000 K, held it at 3200 K for 4.5 ps, cooled it to 1400 K in 9 ps and then to 100 K, and relaxed it. r²SCAN at 500 eV (PAW, Γ point, dipole correction) then relaxed it for up to 12 steps, towards 0.12 eV/Å. Atoms tagged 0 stayed where the potentials put them, and those tagged 2 moved as one body. The undoped stacks' and crystalline oxides' values were calculated beforehand in the DFT code, with the same PAW files. A threshold shift is the vacuum step of a blank, which is the same stack with a layer of HfO₂, less this stack's.", "check_against_measurements": "This method missed its check: for six elements, differences between mean shifts were 0.32 V off, where 0.25 was allowed and predicting no change gives 0.44. That supports a large change's direction, and not its size. The other quantities are unchecked. Measured with Sr alone, in other stacks: the most negative of five caps of unknown dose (Kirsch et al., Applied Physics Letters, 2008), whose shifts were 0.25 to 0.6 V in size (Sivasubramani et al., VLSI Symposium 2007). No measured shift was compared for W.", "limits": "There is no silicon channel, gate metal or fixed charge, and the layer was put at the interface by hand. The potentials have no explicit long-range electrostatics. PET-MAD's energies favour large dipoles more than r²SCAN's do, so it probably exaggerates differences between layers. The slab's free faces can set its gap. The melt's height is fixed by an assumed volume for each oxide, which the added thickness mostly repeats.", "note": "This is one small glass. Its step scatters from glass to glass by 0.6 to 1.2 V, depending on the layer, so only the mean of many is a prediction. A state's shares are as the DFT code divides it among the atoms, and another division would give other shares.", "zero_of_the_shifts": "The blank only adds HfO₂ to HfO₂, which should shift nothing, yet its vacuum step lies 0.26 ± 0.05 V from that of the stack with no layer, for an unknown cause. So the zero of these shifts is unsure by about that much, and those from the blank were mostly more negative than the measured ones.", "threshold_shift_of_all_cells_V": {"mean": -0.501, "standard_error": 0.077, "cells": 128, "mean_from_the_stack_with_no_layer": -0.236}, "r2SCAN": {"vacuum_step_hafnia_less_silica_eV": -0.747, "slab_gap_eV": 2.899, "highest_filled_state_shares": {"O": 0.95, "Si": 0.0, "Hf": 0.05, "Sr": 0.0, "W": 0.0}, "lowest_empty_state_shares": {"O": 0.38, "Si": 0.02, "Hf": 0.03, "Sr": 0.01, "W": 0.56}, "threshold_shift_V": -0.753, "largest_force_left_eV_per_angstrom": 0.096, "dopants": {"Sr": {"effective_coordination_number": 6.71, "oxygen_bond_angstrom": 2.556, "share_of_its_oxygens_on_Si": 0.15, "share_of_its_oxygens_on_Hf": 0.31}, "W": {"effective_coordination_number": 4.38, "oxygen_bond_angstrom": 1.824, "share_of_its_oxygens_on_Si": 0.11, "share_of_its_oxygens_on_Hf": 0.56}}, "Si_O_Si_bridges": 46, "oxygens_on_one_Si": 4, "O_O_bonds": 0}, "structure_from_the_learned_potentials": {"cell_angstrom": [10.5, 10.5, 30.0], "elements": "O Si O O O O Si O O O Si O O O Si O O Si O Si O Si O O O Si O Si Si O Si Si O O O O Si O O O O O Si O O O O O Si Si Si Si O O O O O O O O Si O O Si Si Si O O Si O Si O O Hf O Hf Hf Hf Hf O Hf O Hf Hf O O Hf O Hf O Hf O Hf O O Hf O O O Hf O Hf O O O O O O O O O O Hf O O O O O O O O O O O Hf Hf Hf O Hf O O Hf O O O O Hf O Hf O Hf O O O Sr O W O W O W O W O O O Sr O W O O O O O O O O O O O O W", "tags": "0101000010011010010001010111010000100011110111101101010110111110100100111122112212211212121122221111122122211221212221111222122111121211122221211111111111111111111111111111", "positions_angstrom": [[2.121, 7.28, 5.053], [6.347, 9.148, 9.699], [10.264, 1.556, 7.788], [4.345, 2.814, 13.057], [2.691, 8.242, 7.542], [8.355, 8.876, 6.607], [4.831, 10.38, 5.936], [0.05, 10.174, 5.827], [8.6, 1.713, 10.858], [6.27, 8.581, 8.175], [0.687, 0.964, 6.564], [2.17, 9.3, 10.957], [1.408, 2.655, 9.801], [10.127, 7.461, 5.424], [1.157, 8.044, 11.068], [0.096, 8.623, 7.84], [5.405, 4.219, 6.202], [4.93, 5.58, 9.984], [1.073, 3.748, 7.392], [0.381, 2.865, 8.547], [3.674, 9.359, 5.358], [9.096, 3.247, 10.667], [3.021, 3.514, 5.53], [7.55, 8.488, 10.614], [0.8, 4.905, 5.069], [5.375, 3.443, 11.986], [4.609, 0.448, 17.307], [3.31, 1.519, 13.055], [0.868, 6.426, 5.636], [4.724, 4.123, 10.668], [1.425, 3.586, 5.817], [3.498, 0.993, 8.159], [4.831, 1.484, 5.462], [4.603, 10.494, 7.529], [6.759, 0.223, 9.716], [6.742, 6.724, 6.445], [9.913, 8.779, 6.377], [4.023, 2.496, 7.761], [3.421, 0.711, 9.725], [2.166, 4.478, 11.659], [0.307, 6.46, 14.704], [7.952, 4.336, 10.81], [6.857, 8.356, 6.689], [3.602, 6.358, 10.481], [1.696, 7.023, 12.186], [9.589, 3.574, 9.17], [6.205, 6.264, 10.717], [1.055, 6.288, 7.255], [2.839, 5.918, 11.878], [7.217, 5.457, 11.67], [1.317, 7.613, 8.145], [8.586, 8.077, 11.786], [0.813, 2.128, 5.414], [10.105, 8.398, 11.336], [2.126, 0.716, 7.307], [3.934, 0.258, 12.238], [1.943, 1.951, 12.309], [6.137, 9.443, 5.693], [6.97, 0.144, 12.387], [1.234, 7.234, 9.678], [3.613, 10.033, 10.824], [10.303, 3.429, 11.725], [9.807, 0.044, 19.179], [5.452, 5.758, 6.816], [7.144, 1.051, 11.041], [3.242, 7.932, 6.024], [4.287, 6.706, 6.209], [4.861, 9.066, 10.399], [4.372, 2.923, 6.218], [5.309, 5.519, 8.422], [1.358, 3.13, 11.374], [8.334, 6.492, 12.229], [4.379, 9.943, 21.261], [7.946, 0.498, 19.703], [2.597, 3.437, 22.926], [4.348, 4.852, 23.412], [6.318, 3.274, 20.817], [9.578, 3.801, 20.812], [4.347, 10.099, 23.426], [6.102, 5.964, 23.132], [5.848, 8.396, 20.878], [9.596, 3.434, 22.93], [0.847, 4.849, 23.412], [2.508, 3.543, 20.753], [0.386, 4.165, 17.387], [2.597, 0.712, 23.13], [4.032, 4.982, 17.589], [4.346, 8.725, 24.897], [2.556, 8.454, 20.837], [7.844, 3.476, 24.885], [4.606, 1.841, 15.9], [1.115, 9.97, 21.335], [9.598, 2.183, 24.514], [2.597, 8.685, 22.942], [4.344, 3.48, 24.883], [0.848, 10.097, 23.426], [4.787, 5.192, 15.624], [7.762, 4.646, 21.354], [2.928, 7.605, 14.821], [1.094, 0.613, 19.732], [5.612, 5.898, 18.398], [7.849, 4.849, 23.415], [0.847, 6.283, 24.943], [2.602, 4.622, 19.033], [4.348, 1.04, 24.942], [6.095, 3.439, 22.928], [6.095, 8.687, 22.942], [7.478, 10.331, 17.867], [7.082, 4.015, 18.969], [0.848, 1.039, 24.944], [0.85, 3.478, 24.883], [5.063, 7.758, 16.237], [2.598, 7.43, 24.521], [7.492, 9.808, 21.169], [7.853, 6.283, 24.946], [9.597, 0.706, 23.134], [6.1, 0.712, 23.132], [5.963, 1.517, 19.863], [7.838, 4.774, 16.546], [0.156, 7.222, 17.3], [1.359, 7.187, 19.991], [9.599, 5.962, 23.128], [9.596, 8.683, 22.941], [4.348, 6.284, 24.941], [0.883, 5.919, 18.629], [7.846, 10.097, 23.428], [6.098, 2.187, 24.513], [0.594, 2.475, 20.339], [4.338, 0.356, 19.406], [9.339, 5.359, 19.267], [1.16, 1.322, 17.621], [2.598, 2.188, 24.511], [7.257, 7.032, 20.248], [2.596, 5.964, 23.127], [6.494, 2.512, 15.56], [2.995, 3.273, 16.381], [6.014, 9.393, 16.974], [7.848, 1.038, 24.947], [9.599, 7.43, 24.521], [0.848, 8.725, 24.897], [6.099, 7.432, 24.523], [4.462, 4.093, 21.116], [7.843, 8.724, 24.899], [2.442, 6.263, 17.072], [9.649, 10.444, 16.708], [3.849, 5.899, 13.129], [1.22, 2.808, 16.617], [4.213, 7.328, 20.953], [1.287, 7.409, 15.789], [3.002, 1.775, 19.931], [4.602, 6.742, 14.735], [5.186, 3.207, 17.521], [7.488, 6.006, 18.829], [0.813, 9.079, 15.549], [7.843, 7.173, 17.591], [5.784, 0.054, 15.042], [8.345, 6.714, 15.026], [6.368, 4.53, 12.731], [7.151, 3.262, 17.11], [6.064, 7.221, 13.876], [8.465, 2.196, 17.559], [8.424, 8.766, 13.243], [7.644, 8.972, 15.612], [3.207, 1.207, 14.62], [8.282, 2.235, 20.683], [0.87, 4.747, 21.275], [5.482, 9.12, 18.987], [0.385, 2.423, 15.173], [8.517, 0.832, 14.592], [2.598, 9.735, 19.208], [6.119, 2.224, 11.293], [7.382, 10.14, 14.15]]}, "structure_after_r2SCAN": {"cell_angstrom": [10.5, 10.5, 30.0], "elements": "O Si O O O O Si O O O Si O O O Si O O Si O Si O Si O O O Si O Si Si O Si Si O O O O Si O O O O O Si O O O O O Si Si Si Si O O O O O O O O Si O O Si Si Si O O Si O Si O O Hf O Hf Hf Hf Hf O Hf O Hf Hf O O Hf O Hf O Hf O Hf O O Hf O O O Hf O Hf O O O O O O O O O O Hf O O O O O O O O O O O Hf Hf Hf O Hf O O Hf O O O O Hf O Hf O Hf O O O Sr O W O W O W O W O O O Sr O W O O O O O O O O O O O O W", "tags": "0101000010011010010001010111010000100011110111101101010110111110100100111122112212211212121122221111122122211221212221111222122111121211122221211111111111111111111111111111", "positions_angstrom": [[2.121, 7.28, 5.053], [6.345, 9.195, 9.681], [10.264, 1.556, 7.788], [4.396, 2.817, 13.055], [2.691, 8.242, 7.542], [8.355, 8.876, 6.607], [4.831, 10.38, 5.936], [0.05, 10.174, 5.827], [8.578, 1.792, 10.805], [6.27, 8.581, 8.175], [0.687, 0.964, 6.564], [2.17, 9.322, 10.93], [1.405, 2.674, 9.798], [10.127, 7.461, 5.424], [1.147, 8.077, 11.053], [0.096, 8.623, 7.84], [5.405, 4.219, 6.202], [4.912, 5.635, 9.978], [1.073, 3.748, 7.392], [0.381, 2.865, 8.547], [3.674, 9.359, 5.358], [9.099, 3.319, 10.64], [3.021, 3.514, 5.53], [7.558, 8.55, 10.583], [0.8, 4.905, 5.069], [5.376, 3.491, 11.96], [4.614, 0.614, 17.245], [3.308, 1.558, 13.06], [0.868, 6.426, 5.636], [4.677, 4.198, 10.687], [1.425, 3.586, 5.817], [3.498, 0.993, 8.159], [4.831, 1.484, 5.462], [4.603, 10.494, 7.529], [6.751, 0.272, 9.649], [6.742, 6.724, 6.445], [9.913, 8.779, 6.377], [4.023, 2.496, 7.761], [3.424, 0.736, 9.726], [2.158, 4.54, 11.624], [0.298, 6.641, 14.632], [7.986, 4.438, 10.784], [6.857, 8.356, 6.689], [3.588, 6.43, 10.447], [1.679, 7.06, 12.17], [9.597, 3.615, 9.138], [6.191, 6.318, 10.703], [1.055, 6.288, 7.255], [2.839, 5.977, 11.854], [7.216, 5.527, 11.655], [1.317, 7.613, 8.145], [8.581, 8.159, 11.769], [0.813, 2.128, 5.414], [10.102, 8.454, 11.313], [2.126, 0.716, 7.307], [3.907, 0.278, 12.251], [1.964, 2.023, 12.298], [6.137, 9.443, 5.693], [6.943, 0.232, 12.309], [1.214, 7.244, 9.675], [3.608, 10.061, 10.828], [10.304, 3.477, 11.701], [9.789, 0.213, 19.088], [5.452, 5.758, 6.816], [7.122, 1.128, 10.963], [3.242, 7.932, 6.024], [4.287, 6.706, 6.209], [4.872, 9.114, 10.402], [4.372, 2.923, 6.218], [5.309, 5.519, 8.422], [1.36, 3.184, 11.361], [8.312, 6.581, 12.22], [4.371, 10.086, 21.184], [7.926, 0.646, 19.636], [2.587, 3.57, 22.856], [4.338, 4.984, 23.342], [6.304, 3.416, 20.755], [9.569, 3.932, 20.752], [4.337, 10.231, 23.355], [6.092, 6.096, 23.062], [5.844, 8.542, 20.818], [9.586, 3.566, 22.86], [0.837, 4.981, 23.342], [2.49, 3.681, 20.683], [0.404, 4.321, 17.299], [2.587, 0.844, 23.059], [4.029, 5.134, 17.542], [4.336, 8.857, 24.827], [2.553, 8.608, 20.765], [7.834, 3.608, 24.815], [4.611, 2.004, 15.84], [1.107, 10.126, 21.256], [9.588, 2.315, 24.444], [2.587, 8.818, 22.872], [4.334, 3.612, 24.813], [0.838, 10.229, 23.355], [4.798, 5.36, 15.588], [7.756, 4.776, 21.281], [2.911, 7.732, 14.722], [1.082, 0.754, 19.65], [5.614, 6.047, 18.336], [7.839, 4.982, 23.345], [0.837, 6.416, 24.873], [2.59, 4.754, 18.958], [4.338, 1.173, 24.872], [6.085, 3.571, 22.858], [6.085, 8.819, 22.872], [7.464, 10.571, 17.754], [7.079, 4.166, 18.908], [0.838, 1.172, 24.874], [0.84, 3.61, 24.813], [5.045, 7.943, 16.143], [2.588, 7.563, 24.451], [7.49, 9.95, 21.097], [7.843, 6.415, 24.876], [9.587, 0.838, 23.064], [6.09, 0.844, 23.062], [5.949, 1.664, 19.801], [7.828, 4.978, 16.497], [0.133, 7.334, 17.227], [1.36, 7.34, 19.911], [9.589, 6.094, 23.058], [9.586, 8.815, 22.871], [4.338, 6.417, 24.871], [0.872, 6.06, 18.573], [7.836, 10.229, 23.357], [6.088, 2.32, 24.443], [0.589, 2.607, 20.29], [4.324, 0.512, 19.338], [9.326, 5.512, 19.186], [1.149, 1.488, 17.539], [2.588, 2.32, 24.441], [7.251, 7.161, 20.216], [2.586, 6.096, 23.057], [6.491, 2.706, 15.502], [3.005, 3.438, 16.287], [6.013, 9.562, 16.935], [7.838, 1.17, 24.877], [9.589, 7.562, 24.451], [0.838, 8.857, 24.827], [6.089, 7.565, 24.453], [4.449, 4.228, 21.042], [7.833, 8.856, 24.829], [2.442, 6.428, 17.017], [9.637, 10.654, 16.62], [3.863, 5.968, 13.089], [1.228, 2.965, 16.522], [4.209, 7.478, 20.85], [1.289, 7.558, 15.737], [2.993, 1.928, 19.831], [4.599, 6.895, 14.672], [5.181, 3.358, 17.472], [7.485, 6.165, 18.779], [0.838, 9.239, 15.551], [7.808, 7.381, 17.577], [5.779, 0.235, 14.96], [8.361, 6.869, 15.008], [6.381, 4.569, 12.696], [7.15, 3.454, 17.049], [6.047, 7.371, 13.79], [8.485, 2.408, 17.477], [8.422, 8.882, 13.203], [7.637, 9.133, 15.554], [3.166, 1.293, 14.628], [8.274, 2.37, 20.604], [0.856, 4.892, 21.191], [5.517, 9.282, 18.921], [0.376, 2.586, 15.084], [8.49, 0.984, 14.487], [2.599, 9.877, 19.129], [6.092, 2.304, 11.177], [7.358, 10.27, 14.087]]}, "run_times": ["melt and quench of 2 cells with the learned potential PET-MAD, 64 runs (172 atoms): 2,326 to 5,954 s each on 4 vCPUs (AMD EPYC, Intel Xeon).", "r²SCAN relaxation, 128 runs (172 atoms): 147 to 1,812 s each on 16 vCPUs (AMD EPYC, Intel Xeon).", "HSE06 single point, 4 runs (172 atoms): 486 to 867 s each on 16 vCPUs (AMD EPYC, Intel Xeon)."]}